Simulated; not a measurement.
{"formula": "GeSeS", "space_group": "Pmm2", "property": "spin–orbit splittings at the band edges", "method": {"name": "r²SCAN with spin–orbit coupling", "program": "dft", "known_error": "In our tests on 11 semiconductors with no atom heavier than tellurium, r²SCAN's split-off energies were typically 5% under the measured ones (in Carrier and Wei, arXiv:cond-mat/0403409), while its gaps are usually too narrow, and its spin splittings have had only one test against measurement (Sakano et al., arXiv:1205.3005)."}, "notes": ["The bands, and so the gap, were made self-consistent with spin–orbit coupling, with no atom moved.", "Coordinates of k are in the reciprocal axes of the conventional cell."], "caution": "Some of these results are doubtful; see the notes after them.", "structure": {"cell": {"a": 3.516, "b": 3.622, "c": 5.722}, "sites": [["Ge", "1a", 0, 0, 0], ["Se", "1b", 0, 0.5, 0.265], ["S", "1c", 0.5, 0, 0.7539]], "relaxed_in": "r²SCAN+rVV10", "starting_structure": "a calculated one from the Alexandria database"}, "values": {"r²SCAN_gap_without_the_coupling_eV": 0.29, "r²SCAN_gap_with_the_coupling_eV": 0.31, "valence_top_at": "near k = (0, 0.5, 0.5)", "conduction_bottom_at": "near k = (0, 0.5, 0.5)", "valence_spin_splitting_meV": 2, "valence_spin_splitting_coefficient_α_eV_Å": 0.08, "conduction_spin_splitting_meV": 1, "conduction_spin_splitting_coefficient_α_eV_Å": 0.09}, "ground_state": {"method": "r²SCAN+rVV10", "program": "dft", "energy_above_hull_meV_per_atom": 50, "magnetic_order": "none"}, "notes_on_the_results": {"notes": ["r²SCAN's gap with the coupling, 0.31 eV, is well under HSE06's with spin–orbit coupling, 0.92, which can make the spin splittings many times too large.", "Without the coupling, neither edge is a threefold level that lies clear of the other bands, so no split-off energy is given.", "Spins at the valence edge: the band's two branches lie 1.9 meV apart. The edge lies 0.017 Å⁻¹ from the zone-boundary point k = (0, 0.5, 0.5), where time reversal makes them meet, and under 1 meV higher than the band there. Near that point they part by 2αk, with a linear coefficient α of 0.08 eV Å along [0 1 0], under 0.05 along [1 0 0], and next to nothing at right angles to both. The spins circle round the point at right angles to k, in Rashba's pattern. Their component along any one axis makes up at most 82% of their squared length, with each direction of k weighted by its splitting squared. Rashba's pattern makes up 89% of the spins' squared length, with the same weights.", "Spins at the conduction edge: the band's two branches lie 1.1 meV apart. The edge lies 0.006 Å⁻¹ from the zone-boundary point k = (0, 0.5, 0.5), where time reversal makes them meet, and under 1 meV lower than the band there. Near that point they part by 2αk, with a linear coefficient α of 0.09 eV Å along [0 1 0], 0.05 along [1 0 0], and next to nothing at right angles to both. The spins circle round the point at right angles to k, in Rashba's pattern. Their component along any one axis makes up at most 75% of their squared length, with each direction of k weighted by its splitting squared. Rashba's pattern makes up 93% of the spins' squared length, with the same weights.", "The remaining notes are on the crystal's structure and ground state.", "The crystal's relaxation began in space group P1 with 3 atoms in the primitive cell, and ended within 0.03 Å of the higher symmetry of space group Pmm2.", "In r²SCAN+rVV10, a gap as narrow as this crystal's is often half the real one, or less."]}, "run_times": {"this_property": ["r²SCAN single point, 2 runs (3 atoms): 6 s (120 k-points) and 9 s (480 k-points) on 4 vCPUs (AMD EPYC).", "r²SCAN single point with band energies, 2 runs (3 atoms, 288 k-points): 9 s (bands at 27 k-points) and 15 s (bands at 481 k-points) on 4 vCPUs (AMD EPYC).", "r²SCAN+SOC single point with band energies (3 atoms, 192 k-points, with a search for the band edges over many further k-points): 31 s on 4 vCPUs (AMD EPYC).", "Together these used 4.7 vCPU-minutes."]}}